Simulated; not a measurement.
{"formula": "BaCuPd2F8", "space_group": "P-1", "property": "effective masses", "method": {"name": "r²SCAN without spin–orbit coupling or phonons, as the bare bands' conductivity masses, averaged over each edge's carriers at 300 K", "program": "The DFT code and BoltzTraP2 26.3.1", "known_error": "We have no test on magnets or on bands as narrow as its electrons' and holes', whose masses depend strongly on the functional, and whose real carriers often hop as small polarons."}, "notes": ["A carrier's mass is the harmonic mean over directions.", "The distance to the next band is the least at one k-point, among the states within 0.1 eV of the edge.", "The moments are held in their order, which a real crystal may have lost at 300 K. Another order, even of nearly the same energy, can halve or double a heavy mass.", "Values are capped at 50 mₑ. A heavier mass is only rough, and the interpolation's noise can make it far too light.", "The remaining notes are on the crystal's structure and ground state.", "r²SCAN can choose the wrong magnetic order, or give one to a crystal that really has none."], "caution": "Some of these results are doubtful; see the notes after them.", "values": {"electron_mass_mₑ": "over 50", "electron_masses_by_direction_mₑ": {"along b": 26, "at 7° from a": "over 50", "at 6° from the normal to the ab plane": "over 50"}, "electron_density_of_states_mass_mₑ": 18, "effective_density_of_conduction_states_at_300_K_per_cm3": 1.9e+21, "distance_to_the_next_conduction_band_of_its_spin_eV": 0.67, "hole_mass_mₑ": 16, "hole_masses_by_direction_mₑ": {"at 12° from [011]": 12, "at 30° from [11−1]": 16, "at 25° from [1−10]": 26}, "hole_density_of_states_mass_mₑ": 11, "effective_density_of_valence_states_at_300_K_per_cm3": 9.2e+20, "distance_to_the_next_valence_band_of_its_spin_eV": 0.0}, "structure": {"cell": {"a": 4.52, "b": 4.954, "c": 8.015, "alpha": 85.32, "beta": 91.62, "gamma": 86.61}, "sites": [["Ba", "1a", 0, 0, 0], ["Cu", "1b", 0, 0, 0.5], ["Pd", "2i", 0.4344, 0.4876, 0.2839], ["F", "2i", 0.1103, 0.7676, 0.3183], ["F", "2i", 0.2228, 0.7649, 0.7435], ["F", "2i", 0.3151, 0.23, 0.4684], ["F", "2i", 0.4594, 0.2643, 0.9066]], "relaxed_in": "r²SCAN", "starting_structure": "a calculated one from the Alexandria database"}, "ground_state": {"method": "r²SCAN", "program": "dft", "energy_above_hull_meV_per_atom": 63, "magnetic_order": "antiferromagnetic"}, "notes_on_the_results": {"notes": ["Electrons: 25.7 mₑ along b, 61 at 7° from a and 350 at 6° from the normal to the ab plane, with a harmonic mean of 52. Their density-of-states mass, with all bands and valleys, is 18.1 mₑ. At the edge's own wavevector, the next band of its spin lies 0.94 eV higher. Among the states within 0.1 eV of the edge, that vertical distance falls to about 0.67 eV.", "The gap of these bands, 1.01 eV, is well under HSE06's, 3.22, but HSE06 can overstate the gaps of such compounds, so either may be the nearer.", "The magnetic cell is twice as large as the crystal's primitive cell. That folds the bands, so the next band can be the same one, brought from another wavevector.", "The remaining notes are on the crystal's structure and ground state.", "Without a U, the gap in r²SCAN of a compound with moments on an open d shell can be several times too narrow."]}, "run_times": {"this_property": ["r²SCAN single point with band energies, 4 runs (24 atoms, 112 k-points, spin-polarised): from 66 s (bands at 76 k-points) to 99 s (bands at 320 k-points) on 16 vCPUs (AMD EPYC), summing to 5.7 min.", "BoltzTraP2, band interpolation and Boltzmann transport (24 atoms, 24 bands, 308 irreducible k-points): 5 s on 4 vCPUs (AMD EPYC).", "Together these used 92 vCPU-minutes."]}}